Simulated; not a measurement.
{"formula": "Ra3TiS5", "space_group": "I4/mcm", "property": "relaxed structure and formation energy", "method": {"name": "r²SCAN+rVV10", "program": "dft", "known_error": "On compounds with a large volume per atom in our tests, it missed measured formation enthalpies by 0.06 eV per atom and volumes by 1.7% on average."}, "notes": ["A learned potential took the relaxation's first steps, and DFT finished it. No distortion of lower symmetry was looked for, except any that an order of spins or orbitals brings, so the crystal may be unstable against one.", "The values with spin–orbit coupling rest on a further run, with no atom moved. All the others leave it out.", "The hull is built from a list of measured and predicted phases of these elements, in the same method. Most of those were relaxed by a learned potential and then loosely by DFT, which in a few left the potential's cell as it was.", "In our tests the cohesive energies of 22 transition metals missed by 0.4 eV per atom on average, and a compound carries its elements' errors in proportion.", "A label such as Ra1 counts that element's sites, in the structure's order.", "The formation energy is relative to bcc Ra, ω-Ti (lower in r²SCAN+rVV10 than its usual form) and orthorhombic S₈.", "Our list of phases has no other structure of this formula, so none was compared.", "Nearly all the compounds of Ra from which the hull is built are copies of like elements' compounds, so a missing competing phase is likelier than usual.", "Radium has no stable isotope, so this crystal is radioactive.", "The gap in r²SCAN+rVV10 is typically 20 to 30% too narrow, by our tests."], "values": {"formation_energy_eV_per_atom": -2.152, "energy_above_hull_meV_per_atom": 0, "cohesive_energy_eV_per_atom": 4.97, "band_gap_eV": 1.87, "gap_is_direct": true, "least_direct_gap_eV": 1.87, "density_g_per_cm3": 5.59, "volume_Å3_per_atom": 29.24, "magnetic_order": "none", "formation_energy_with_spin_orbit_eV_per_atom": -2.15, "band_gap_with_spin_orbit_eV": 1.87, "least_direct_gap_with_spin_orbit_eV": 1.87, "dimensions_of_bonding": 3, "is_polar": false, "nearest_neighbours_Å": {"Ti–S": 2.24, "Ra–S": 3.19}, "neighbours": {"Ra1": "10 S (2 at 3.51 and 8 at 3.58 Å)", "Ra2": "8 S (2 at 3.19, 2 at 3.24 and 4 at 3.44 Å)", "Ti": "4 S at 2.24 Å [TiS₄ tetrahedron]", "S1": "6 Ra (4 at 3.24 and 2 at 3.51 Å)", "S2": "1 Ti at 2.24 Å and 5 Ra (1 at 3.19, 2 at 3.44 and 2 at 3.58 Å)"}, "shortest_distances_of_other_pairs_Å": {"Ra–Ra": 3.98}, "lowest_mixture_of_other_formulas": [{"formula": "Ra2TiS4", "space_group": "Pnma", "share_of_atoms": 0.778, "formation_energy_eV_per_atom": -2.095, "structure_is_by_analogy": true}, {"formula": "RaS", "space_group": "Fm-3m", "share_of_atoms": 0.222, "formation_energy_eV_per_atom": -2.289, "structure_is_by_analogy": true}], "energy_above_that_mixture_meV_per_atom": -14}, "structure": {"cell": {"a": 8.66, "c": 14.039}, "sites": [["Ra", "4a", 0, 0, 0.25], ["Ra", "8h", 0.1625, 0.6625, 0], ["Ti", "4b", 0, 0.5, 0.25], ["S", "4c", 0, 0, 0], ["S", "16l", 0.1463, 0.6463, 0.3458]], "relaxed_in": "r²SCAN+rVV10", "before_relaxation": {"source": "a guess, made by putting other elements into another crystal's structure, with its cell estimated from like compounds, by learned potentials and a fit to DFT's volumes", "space_group": "I4/mcm", "cell": {"a": 8.768, "c": 14.241}, "sites": [["Ra", "4a", 0, 0, 0.25], ["Ra", "8h", 0.166, 0.666, 0], ["Ti", "4b", 0, 0.5, 0.25], ["S", "4c", 0, 0, 0], ["S", "16l", 0.1451, 0.6451, 0.3453]]}}, "notes_on_the_results": {"notes": ["Through its 10 S, Ra1 shares faces with 8 Ra, edges with 4 Ra and 4 Ti, and corners with 10 Ra. Through its 8 S, Ra2 shares faces with 9 Ra, edges with 2 Ti, and corners with 6 Ra and 2 Ti. Through its 4 S, Ti shares edges with 8 Ra, and corners with 4 Ra.", "The relaxed crystal is itself among the listed phases, one built by analogy with a form of Ba₃TiS₅.", "No moments survive from a start with parallel spins.", "The band gap is direct, at the zone-boundary point k = (0, 0, 1). Here k is in the reciprocal axes of the conventional cell."]}, "run_times": {"relaxation_and_ground_state": ["The learned potential PET-MAD, first guess at the structure, which DFT may not use (18 atoms): 12 s on 4 vCPUs (AMD EPYC).", "r²SCAN+rVV10 single point, 3 runs (18 atoms): from 48 s (16 k-points) to 2.9 min (16 k-points, spin-polarised) on 4 vCPUs (Intel Xeon), summing to 4.8 min.", "r²SCAN+rVV10 relaxation (18 atoms, 16 k-points, 6 steps): 4.9 min on 4 vCPUs (Intel Xeon).", "r²SCAN+rVV10 single point with band energies, 2 runs (18 atoms, 16 k-points): 16 s (bands at 31 k-points) and 17 s (bands at 38 k-points) on 16 vCPUs (AMD EPYC).", "r²SCAN+rVV10 single point with band energies (18 atoms, 16 k-points, bands at 11 k-points): 59 s on 4 vCPUs (Intel Xeon).", "r²SCAN+rVV10+SOC single point with band energies (18 atoms, 16 k-points, bands at 8 k-points): 60 s on 16 vCPUs (AMD EPYC).", "Together these used 68 vCPU-minutes."]}}